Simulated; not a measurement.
{"material": "amorphous SiO₂/largely crystalline HfO₂ with an oxide layer of 75% Cs and 25% Mg", "family": "dipole layers between amorphous silica and largely crystalline hafnia", "design": {"dopant": "Cs", "codopant": "Mg", "share": 25}, "added_cations_1e14_per_cm2": {"Cs": 5.44, "Mg": 1.81}, "method": "Learned potentials made this structure. NEP89 quenched the two films, and PET-MAD relaxed them, and then, with every mass set to 25 u, melted the middle of the stack at 5000 K, held it at 3200 K for 4.5 ps, cooled it to 1400 K in 9 ps and then to 100 K, and relaxed it. r²SCAN at 500 eV (PAW, Γ point, dipole correction) then relaxed it for up to 12 steps, towards 0.12 eV/Å. Atoms tagged 0 stayed where the potentials put them, and those tagged 2 moved as one body. The undoped stacks' and crystalline oxides' values were calculated beforehand in the DFT code, with the same PAW files. A threshold shift is the vacuum step of a blank, which is the same stack with a layer of HfO₂, less this stack's.", "check_against_measurements": "This method missed its check: for six elements, differences between mean shifts were 0.32 V off, where 0.25 was allowed and predicting no change gives 0.44. That supports a large change's direction, and not its size. The other quantities are unchecked. No measured shift was compared for Cs.", "limits": "There is no silicon channel, gate metal or fixed charge, and the layer was put at the interface by hand. The potentials have no explicit long-range electrostatics. PET-MAD's energies favour large dipoles more than r²SCAN's do, so it probably exaggerates differences between layers. The slab's free faces can set its gap. The melt's height is fixed by an assumed volume for each oxide, which the added thickness mostly repeats.", "note": "This is one small glass. Its step scatters from glass to glass by 0.6 to 1.2 V, depending on the layer, so only the mean of many is a prediction. A state's shares are as the DFT code divides it among the atoms, and another division would give other shares.", "zero_of_the_shifts": "The blank only adds HfO₂ to HfO₂, which should shift nothing, yet its vacuum step lies 0.26 ± 0.05 V from that of the stack with no layer, for an unknown cause. So the zero of these shifts is unsure by about that much, and those from the blank were mostly more negative than the measured ones.", "threshold_shift_of_all_cells_V": {"mean": -1.752, "standard_error": 0.116, "cells": 122, "mean_from_the_stack_with_no_layer": -1.481}, "r2SCAN": {"vacuum_step_hafnia_less_silica_eV": -1.85, "slab_gap_eV": 1.586, "highest_filled_state_shares": {"O": 0.95, "Si": 0.04, "Hf": 0.0, "Cs": 0.01, "Mg": 0.0}, "lowest_empty_state_shares": {"O": 0.48, "Si": 0.02, "Hf": 0.33, "Cs": 0.11, "Mg": 0.06}, "threshold_shift_V": 0.291, "largest_force_left_eV_per_angstrom": 0.236, "dopants": {"Cs": {"effective_coordination_number": 5.45, "oxygen_bond_angstrom": 3.063, "share_of_its_oxygens_on_Si": 0.62, "share_of_its_oxygens_on_Hf": 0.44}, "Mg": {"effective_coordination_number": 3.8, "oxygen_bond_angstrom": 1.972, "share_of_its_oxygens_on_Si": 0.62, "share_of_its_oxygens_on_Hf": 0.38}}, "Si_O_Si_bridges": 44, "oxygens_on_one_Si": 8, "O_O_bonds": 0}, "structure_from_the_learned_potentials": {"cell_angstrom": [10.5, 10.5, 30.0], "elements": "O O Si O O O O Si Si O O Si O O O Si O O Si Si Si O O Si O O O Si O O Si Si O O O O O Si Si O O O Si Si O O Si O O Si O O O O O O O O O Si O Si Si O O O O Si Si O O Si O Hf O Hf O Hf Hf O O Hf Hf O O O O Hf O O O O O O O Hf O Hf O Hf O Hf O O Hf O O Hf O O O Hf O Hf O O O O O Hf O O O Hf O O O O Hf Hf O Hf Hf Hf O O O Hf O O O O O Hf O Cs Cs Cs Mg O Cs Cs O Mg Cs O O", "tags": "0111010001010011100100100000110011000100101011101110101000011010111101111122111211212222112221121111121221112222222211111211121212211212222112221111111111111", "positions_angstrom": [[2.293, 9.936, 7.257], [8.076, 0.536, 9.827], [5.999, 9.622, 11.798], [3.041, 5.498, 10.944], [10.026, 10.475, 7.462], [8.228, 7.085, 16.018], [7.614, 9.796, 6.153], [3.198, 8.731, 6.663], [0.568, 2.601, 8.73], [3.469, 1.615, 13.081], [9.346, 1.275, 5.365], [3.237, 10.498, 13.016], [1.461, 1.271, 8.738], [9.196, 4.045, 5.497], [4.144, 4.177, 12.897], [7.483, 7.872, 12.293], [7.412, 9.503, 12.694], [6.15, 9.936, 8.309], [1.002, 10.329, 8.156], [3.546, 5.707, 12.525], [3.392, 6.002, 7.539], [3.493, 7.612, 7.815], [7.263, 6.956, 13.606], [0.441, 7.893, 5.862], [5.853, 1.203, 6.347], [0.282, 7.858, 7.504], [1.754, 5.787, 7.605], [6.083, 5.442, 6.804], [10.222, 0.27, 11.351], [5.705, 0.29, 10.758], [0.398, 6.431, 8.314], [9.341, 2.633, 6.286], [4.496, 6.86, 12.973], [3.493, 2.969, 10.687], [2.081, 8.043, 5.59], [0.166, 2.857, 7.188], [4.703, 9.292, 6.181], [2.974, 4.278, 9.814], [6.062, 10.117, 6.692], [10.09, 9.16, 5.281], [1.622, 3.446, 12.585], [6.029, 2.026, 8.808], [1.002, 4.794, 13.373], [9.2, 10.286, 6.057], [0.985, 9.396, 9.51], [1.477, 3.825, 9.34], [0.878, 9.669, 11.084], [9.614, 5.577, 7.719], [2.874, 9.774, 14.392], [3.178, 3.003, 12.285], [9.824, 2.426, 9.745], [6.267, 6.156, 8.247], [6.216, 8.087, 11.258], [4.55, 5.86, 6.338], [2.238, 10.234, 11.778], [10.116, 6.56, 5.35], [7.469, 5.895, 6.031], [5.995, 3.833, 6.808], [8.076, 2.392, 7.266], [6.526, 0.577, 9.394], [4.721, 9.788, 12.784], [9.087, 5.544, 6.142], [9.104, 1.378, 10.798], [3.85, 4.76, 8.508], [0.588, 8.24, 11.84], [10.428, 5.578, 12.378], [8.723, 7.28, 11.461], [10.306, 6.882, 11.421], [6.465, 2.39, 7.29], [8.476, 2.129, 12.025], [0.237, 6.501, 9.905], [6.836, 7.205, 15.204], [6.24, 4.482, 21.038], [8.107, 0.533, 20.458], [4.582, 0.47, 22.709], [8.073, 1.732, 24.288], [2.695, 9.66, 21.117], [0.989, 8.482, 20.582], [6.429, 3.275, 19.389], [6.32, 2.883, 24.717], [9.884, 9.725, 21.094], [6.354, 8.424, 19.408], [9.82, 4.318, 23.186], [9.812, 4.454, 21.009], [4.581, 5.72, 22.704], [9.826, 0.442, 24.662], [1.07, 0.476, 22.705], [4.576, 6.98, 24.286], [0.803, 4.653, 18.756], [4.871, 6.746, 18.663], [9.829, 8.133, 24.715], [8.077, 8.448, 22.902], [4.578, 8.447, 22.897], [6.364, 3.946, 17.378], [6.074, 5.893, 15.888], [4.574, 1.732, 24.288], [8.036, 2.021, 18.874], [4.578, 5.712, 20.546], [0.674, 1.949, 18.44], [4.674, 5.228, 17.352], [6.073, 1.591, 20.389], [1.071, 1.733, 24.287], [9.841, 1.782, 20.617], [1.07, 3.2, 22.896], [1.073, 6.983, 24.282], [10.1, 6.963, 20.503], [4.827, 9.68, 18.925], [7.884, 5.485, 17.293], [6.33, 0.442, 24.66], [4.573, 3.194, 22.894], [2.823, 5.69, 24.648], [9.826, 9.57, 23.189], [8.069, 5.726, 22.705], [2.822, 4.313, 23.183], [8.071, 3.199, 22.898], [1.065, 5.723, 22.702], [4.569, 4.198, 19.112], [3.024, 1.532, 19.964], [2.346, 7.002, 20.17], [9.759, 3.222, 19.098], [2.897, 4.588, 21.108], [2.824, 8.13, 24.714], [6.352, 9.667, 21.093], [4.455, 0.302, 20.547], [1.069, 9.7, 19.05], [6.324, 5.691, 24.661], [8.05, 4.567, 19.253], [6.324, 8.132, 24.719], [1.123, 0.899, 20.114], [6.329, 9.566, 23.191], [8.082, 0.475, 22.707], [1.146, 5.41, 20.52], [8.23, 6.065, 20.601], [6.322, 4.317, 23.188], [2.91, 4.918, 16.684], [9.821, 2.884, 24.715], [2.824, 0.441, 24.656], [8.075, 6.98, 24.29], [2.822, 2.882, 24.713], [5.839, 8.449, 15.337], [7.774, 6.95, 18.731], [1.076, 8.45, 22.892], [9.82, 5.692, 24.658], [2.827, 9.566, 23.188], [0.455, 4.334, 14.778], [3.172, 1.749, 17.015], [10.438, 1.361, 14.1], [7.628, 4.692, 9.971], [4.336, 8.353, 14.128], [7.85, 9.709, 19.027], [7.446, 0.222, 16.476], [7.107, 3.879, 13.719], [9.396, 4.267, 17.076], [0.887, 4.603, 16.706], [2.724, 8.325, 17.231], [6.33, 6.996, 20.857], [2.211, 5.872, 13.456]]}, "structure_after_r2SCAN": {"cell_angstrom": [10.5, 10.5, 30.0], "elements": "O O Si O O O O Si Si O O Si O O O Si O O Si Si Si O O Si O O O Si O O Si Si O O O O O Si Si O O O Si Si O O Si O O Si O O O O O O O O O Si O Si Si O O O O Si Si O O Si O Hf O Hf O Hf Hf O O Hf Hf O O O O Hf O O O O O O O Hf O Hf O Hf O Hf O O Hf O O Hf O O O Hf O Hf O O O O O Hf O O O Hf O O O O Hf Hf O Hf Hf Hf O O O Hf O O O O O Hf O Cs Cs Cs Mg O Cs Cs O Mg Cs O O", "tags": "0111010001010011100100100000110011000100101011101110101000011010111101111122111211212222112221121111121221112222222211111211121212211212222112221111111111111", "positions_angstrom": [[2.293, 9.936, 7.257], [8.074, 0.501, 9.777], [5.83, 9.556, 11.738], [2.913, 5.52, 10.927], [10.026, 10.475, 7.462], [7.899, 6.154, 15.595], [7.614, 9.796, 6.153], [3.198, 8.731, 6.663], [0.568, 2.601, 8.73], [3.239, 1.608, 13.03], [9.346, 1.275, 5.365], [3.1, 10.477, 13.005], [1.461, 1.271, 8.738], [9.196, 4.045, 5.497], [3.802, 4.201, 12.97], [7.198, 7.691, 12.088], [7.203, 9.28, 12.651], [6.15, 9.936, 8.309], [1.002, 10.329, 8.156], [3.226, 5.725, 12.551], [3.392, 6.002, 7.539], [3.493, 7.612, 7.815], [6.908, 6.603, 13.241], [0.441, 7.893, 5.862], [5.853, 1.203, 6.347], [0.282, 7.858, 7.504], [1.754, 5.787, 7.605], [6.083, 5.442, 6.804], [10.19, 0.306, 11.338], [5.698, 0.308, 10.762], [0.398, 6.431, 8.314], [9.341, 2.633, 6.286], [4.09, 6.932, 13.032], [3.423, 2.997, 10.707], [2.081, 8.043, 5.59], [0.166, 2.857, 7.188], [4.703, 9.292, 6.181], [2.934, 4.3, 9.797], [6.062, 10.117, 6.692], [10.09, 9.16, 5.281], [1.347, 3.4, 12.434], [6.029, 2.026, 8.808], [0.624, 4.724, 13.174], [9.2, 10.286, 6.057], [0.943, 9.391, 9.504], [1.448, 3.84, 9.321], [0.764, 9.632, 11.073], [9.614, 5.577, 7.719], [2.784, 9.774, 14.404], [2.924, 3.015, 12.258], [9.81, 2.431, 9.73], [6.267, 6.156, 8.247], [5.91, 8.046, 11.114], [4.55, 5.86, 6.338], [2.163, 10.086, 11.767], [10.116, 6.56, 5.35], [7.469, 5.895, 6.031], [5.995, 3.833, 6.808], [8.076, 2.392, 7.266], [6.519, 0.575, 9.384], [4.63, 9.842, 12.799], [9.087, 5.544, 6.142], [9.072, 1.376, 10.74], [3.85, 4.76, 8.508], [0.32, 8.246, 11.835], [10.114, 5.548, 12.18], [8.491, 7.284, 11.231], [10.074, 6.9, 11.308], [6.465, 2.39, 7.29], [8.36, 2.08, 11.947], [0.222, 6.55, 9.882], [6.507, 6.581, 14.861], [5.549, 3.629, 20.482], [7.197, -0.286, 19.923], [3.81, -0.448, 22.169], [7.302, 0.814, 23.748], [1.907, 8.709, 20.581], [0.25, 7.479, 20.036], [5.667, 2.466, 18.817], [5.548, 1.965, 24.176], [9.222, 8.792, 20.558], [5.54, 7.587, 18.829], [9.048, 3.4, 22.645], [9.064, 3.502, 20.488], [3.809, 4.802, 22.163], [9.054, -0.477, 24.122], [0.298, -0.443, 22.164], [3.804, 6.061, 23.745], [0.135, 3.611, 18.27], [4.079, 6.028, 18.107], [9.057, 7.215, 24.174], [7.305, 7.53, 22.361], [3.806, 7.529, 22.356], [5.664, 3.198, 16.798], [5.577, 5.304, 15.405], [3.802, 0.814, 23.748], [7.238, 1.165, 18.353], [3.732, 4.919, 19.992], [-0.206, 0.846, 17.93], [4.043, 4.56, 16.774], [5.215, 0.767, 19.787], [0.299, 0.815, 23.746], [9.002, 0.84, 20.129], [0.298, 2.281, 22.355], [0.301, 6.065, 23.741], [9.353, 5.986, 19.905], [3.99, 8.84, 18.41], [7.27, 4.591, 16.762], [5.558, -0.476, 24.119], [3.801, 2.276, 22.353], [2.051, 4.772, 24.107], [9.054, 8.652, 22.648], [7.297, 4.807, 22.164], [2.05, 3.395, 22.642], [7.299, 2.28, 22.357], [0.293, 4.805, 22.161], [3.856, 3.475, 18.521], [2.111, 0.62, 19.577], [1.669, 6.002, 19.683], [9.008, 2.25, 18.574], [2.159, 3.637, 20.576], [2.052, 7.212, 24.173], [5.537, 8.82, 20.549], [3.622, -0.568, 20.027], [0.289, 8.656, 18.485], [5.552, 4.772, 24.121], [7.363, 3.686, 18.691], [5.552, 7.214, 24.178], [0.245, -0.141, 19.662], [5.557, 8.647, 22.65], [7.31, -0.443, 22.166], [0.391, 4.419, 20.023], [7.397, 5.157, 20.059], [5.55, 3.399, 22.647], [2.258, 4.253, 16.214], [9.049, 1.966, 24.174], [2.052, -0.477, 24.115], [7.303, 6.062, 23.749], [2.05, 1.964, 24.173], [5.801, 7.954, 15.286], [6.978, 6.062, 18.2], [0.304, 7.532, 22.351], [9.048, 4.773, 24.117], [2.055, 8.648, 22.648], [-0.101, 4.222, 14.476], [2.517, 1.127, 16.812], [10.012, 1.377, 14.101], [7.286, 4.568, 10.056], [4.296, 8.4, 14.196], [7.083, 8.848, 18.545], [8.614, -1.418, 16.285], [6.285, 2.725, 13.614], [8.746, 3.286, 16.551], [0.25, 3.971, 16.338], [1.936, 7.514, 16.497], [5.513, 6.152, 20.302], [1.818, 5.813, 13.381]]}, "run_times": ["melt and quench of 2 cells with the learned potential PET-MAD, 64 runs (157 atoms): 2,923 to 5,324 s each on 4 vCPUs (AMD EPYC, Intel Xeon).", "r²SCAN relaxation, 126 runs (157 atoms): 111 to 1,093 s each on 16 vCPUs (AMD EPYC, Intel Xeon).", "HSE06 single point, 4 runs (157 atoms): 379 to 848 s each on 16 vCPUs (AMD EPYC, Intel Xeon)."]}